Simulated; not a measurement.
{"formula": "La2NiRh4Ge3", "space_group": "P-4m2", "property": "plasma frequency and Fermi velocity", "method": {"name": "r²SCAN", "program": "The DFT code and BoltzTraP2 26.3.1", "known_error": "In our tests on 28 metals, its plasma frequencies missed the measured ones by 13% in the median and were mostly too high, most of all in the magnets Fe and FeSn, at 1.7 and 2.6 times the measured."}, "notes": ["BoltzTraP2 interpolated the bands from 162 irreducible k-points. The sums over the Fermi surface are at 300 K, without spin–orbit coupling. The plasma frequency is Drude's, unscreened. All electrons are taken to have one mean free path λ, which isn't calculated. Correlations that make electrons heavier are left out.", "These are the figures of the magnetic order that is given, and can change much with that order.", "The remaining notes are on the crystal's structure and ground state.", "r²SCAN can give a metal moments that are too large, or that the real one lacks, and can choose the wrong order."], "caution": "The crystal's structure or ground state is in some doubt; see the notes after the results.", "values": {"plasma_frequency_eV": 2.61, "rms_fermi_velocity_1e5_m_per_s": 2.89, "resistivity_times_mean_free_path_1e-16_ohm_m2": 22.3, "lowest_plasma_frequency_eV": 1.11, "highest_plasma_frequency_eV": 3.1, "resistivity_times_mean_free_path_along_best_axis_1e-16_ohm_m2": 16.0, "resistivity_times_mean_free_path_along_worst_axis_1e-16_ohm_m2": 104}, "structure": {"cell": {"a": 4.22, "c": 10.211}, "sites": [["La", "2g", 0, 0.5, 0.2419], ["Ni", "1a", 0, 0, 0], ["Rh", "1c", 0.5, 0.5, 0.5], ["Rh", "1d", 0, 0, 0.5], ["Rh", "2g", 0, 0.5, 0.8714], ["Ge", "1b", 0.5, 0.5, 0], ["Ge", "2g", 0, 0.5, 0.6276]], "relaxed_in": "r²SCAN", "starting_structure": "a calculated one from the Alexandria database"}, "ground_state": {"method": "r²SCAN", "program": "dft", "energy_above_hull_meV_per_atom": 38, "magnetic_order": "antiferromagnetic", "kind_of_order_is_decided_in_this_method": false}, "notes_on_the_results": {"notes": ["The plasma frequency is 3.10 eV in the ab plane and 1.11 along c, with a root mean square of 2.61. On their own k-mesh, these sums have 0.57 states per eV and atom at the Fermi level.", "The resistivity times λ is 16.0 × 10⁻¹⁶ Ω m² in the ab plane and 104 along c, with a harmonic mean of 22.3.", "The remaining notes are on the crystal's structure and ground state.", "The magnetic order is undecided, since the lowest states are too close to rank with confidence."]}, "run_times": {"this_property": ["r²SCAN single point with band energies, 5 runs (20 atoms, 288 k-points, spin-polarised): from 90 s (bands at 40 k-points) to 5.4 min (bands at 320 k-points) on 16 vCPUs (AMD EPYC), summing to 15 min.", "BoltzTraP2, band interpolation and Boltzmann transport, 3 runs (20 atoms, 30 bands): from 5 s (40 irreducible k-points) to 5 s (162 irreducible k-points) on 4 vCPUs (AMD EPYC), summing to 15 s.", "Together these used 4.1 vCPU-hours."]}}